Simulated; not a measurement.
{"material": "amorphous Si₅₃Y₂₄Zr₂₃ oxynitride with 30% N", "family": "silicate glasses and oxynitrides", "design": {"base": "Si", "second": "Zr", "second_percent": 23, "third": "Y", "third_percent": 24, "fourth": null, "fourth_percent": 0, "nitrogen": 30}, "nominal_atomic_percent": {"N": 18.61, "O": 43.43, "Si": 20.12, "Y": 9.11, "Zr": 8.73}, "method": "One cell of this glass, which learned potentials quenched from the melt and DFT then relaxed. One cell's values scatter about the glass's. Springs kept the hot anions from pairing. So fast a quench leaves more disorder than a real glass has, and the composition may really crystallise or unmix. VASP then calculated the cells in r²SCAN+rVV10 at one k-point, without spin. A cell counts as relaxed if no force is over 0.15 eV/Å. A learned potential proposes how the ions follow a strain or a field, and directions in which it slides are pinned. That can leave one cell's modulus a fifth too high. The moduli are Voigt's averages, an upper bound. Neighbours are counted within 1.32 times the cation's usual distance to its three nearest anions, and their means are over the cations. The mean bond length averages each kind of bond's median. The formation energy is from the elements' crystals and molecules, whose runs had their own cutoff and k-meshes, with no correction. The electrons' responses are plain r²SCAN's. The spectrum is of independent electrons on a finer mesh, with the empty bands raised by HSE06's shift. Tauc's line is fitted where α is 30,000 to 200,000 per cm, and no gap is given where it ends well below the cells' lowest transitions. The index is at 633 nm, from ε∞ in a finite field, with that spectrum's dispersion.", "check_against_measurements": {"summary": "Against measurements on dense films and bulk glasses of oxides and oxynitrides, this method's mean error, and its root-mean-square error in a change, were: density 1% low and 5% (45 cases); Young's modulus 18% low and 21% (29 cases); index 1% high and 3% (34 cases); dielectric constant κ 3% low and 37% (76 cases); Tauc gap 13% low and 23% (31 cases, and 1 with no value). Over amorphous materials of all sorts, they were 1% high and 2% for 50 bond lengths, and 1% high and 13% for 53 coordination numbers. No formation energy or thermal conductivity was compared.", "properties": {"density": {"bar": "met", "least_change_taken_as_resolved": "12%"}, "Young's modulus": {"bar": "missed, with an error in a change of 21% (23% among films), against a bar of 11% and 64% for predicting no change", "least_change_taken_as_resolved": "26%"}, "refractive index": {"bar": "missed, with an error in a change of 4.1% among films, against a bar of 3.5% and 19% for predicting no change", "least_change_taken_as_resolved": "7%"}, "dielectric constant κ": {"bar": "missed, with an error in a change of 37% (45% among films), against a bar of 15% and 90% for predicting no change", "least_change_taken_as_resolved": "45%"}, "Tauc gap": {"bar": "missed, with an error in a change of 23%, against a bar of 9% and 39% for predicting no change", "least_change_taken_as_resolved": "26%"}, "mean bond length": {"bar": "missed, with an error in a change of 2.7% among films, against a bar of 2% and 22% for predicting no change", "least_change_taken_as_resolved": "4%"}, "mean coordination number": {"bar": "missed, with an error in a change of 13% (15% among films), against a bar of 10% and 69% for predicting no change", "least_change_taken_as_resolved": "17%"}}}, "atoms_in_the_cell": {"N": 19, "O": 43, "Si": 20, "Y": 9, "Zr": 9}, "density_g_per_cm3": 4.167, "youngs_modulus_gpa": 131.413, "mean_coordination": 5.105, "mean_bond_length_angstrom": 2.021, "formation_energy_ev_per_atom": -2.742, "static_dielectric_constant": 12.467, "refractive_index": 1.994, "tauc_gap_ev": 3.953, "bulk_modulus_gpa": 91.872, "shear_modulus_gpa": 52.082, "electronic_dielectric_constant": 3.844, "hse06_gap_between_levels_at_gamma_ev": 4.261, "failures": [], "structure_from_the_learned_potential": {"cubic_cell_side_angstrom": 10.888, "positions_angstrom": {"N": [[3.438, 4.325, 4.244], [9.23, 3.07, 2.293], [0.778, 3.722, 1.433], [3.179, 5.625, 8.877], [3.27, 9.385, 9.38], [1.161, 10.087, 4.575], [9.338, 9.464, 3.711], [5.451, 6.953, 8.148], [1.978, 1.91, 4.108], [4.848, 2.118, 4.693], [6.683, 2.441, 2.455], [9.041, 6.315, 4.501], [0.888, 4.165, 9.472], [2.54, 6.847, 0.489], [5.193, 4.086, 7.329], [5.338, 9.316, 0.571], [7.547, 3.845, 4.724], [3.906, 6.08, 6.184], [1.612, 4.466, 6.669]], "O": [[8.456, 7.531, 1.888], [7.486, 9.88, 9.267], [6.396, 8.636, 3.106], [0.663, 6.463, 7.99], [3.463, 10.536, 5.661], [9.503, 4.881, 6.575], [3.782, 8.422, 3.119], [10.227, 9.174, 0.987], [7.04, 0.665, 4.76], [7.827, 10.115, 1.629], [9.185, 4.707, 0.044], [0.746, 10.358, 10.083], [10.246, 2.178, 7.522], [0.491, 7.896, 3.124], [3.015, 1.699, 7.555], [6.555, 0.998, 0.132], [1.74, 1.85, 10.6], [7.758, 3.283, 7.672], [5.954, 1.619, 8.141], [7.943, 6.064, 8.846], [10.229, 2.07, 4.774], [5.469, 6.272, 3.851], [1.515, 6.073, 4.657], [5.395, 8.48, 5.35], [3.752, 2.171, 2.277], [1.961, 10.054, 1.434], [9.122, 2.066, 10.303], [5.223, 10.199, 7.566], [9.812, 8.859, 8.573], [7.691, 8.204, 7.193], [5.434, 0.083, 2.793], [2.323, 8.466, 6.68], [1.309, 10.685, 7.361], [8.486, 10.537, 6.838], [6.312, 3.713, 9.895], [7.642, 5.167, 2.345], [10.2, 5.647, 2.201], [10.621, 8.229, 5.782], [10.587, 0.688, 1.57], [3.148, 4.079, 0.168], [4.162, 1.052, 10.082], [7.045, 5.881, 6.285], [5.034, 5.858, 0.157]], "Si": [[7.068, 6.762, 7.701], [0.456, 10.339, 0.774], [6.198, 9.763, 1.909], [6.291, 3.228, 8.324], [10.86, 8.916, 4.273], [1.947, 9.949, 6.039], [3.427, 2.702, 3.776], [2.631, 5.183, 5.483], [7.771, 3.606, 3.039], [8.308, 5.162, 5.495], [6.046, 1.394, 3.67], [8.818, 6.268, 2.858], [3.497, 5.671, 10.599], [4.447, 5.58, 7.735], [9.064, 9.057, 2.117], [5.114, 7.833, 3.845], [8.456, 9.462, 8.073], [1.591, 3.438, 10.823], [1.621, 5.098, 8.305], [10.054, 4.235, 1.316]], "Y": [[7.606, 9.366, 5.155], [3.007, 10.653, 3.376], [8.579, 1.823, 6.216], [1.512, 6.223, 2.421], [4.984, 2.542, 0.55], [0.955, 8.623, 8.568], [1.064, 2.172, 6.333], [7.126, 5.665, 10.802], [9.559, 3.743, 8.881]], "Zr": [[5.366, 4.659, 5.147], [4.331, 8.431, 7.126], [10.886, 6.275, 6.0], [3.354, 8.732, 0.427], [2.408, 0.546, 9.245], [0.228, 2.059, 3.033], [5.648, 10.544, 9.702], [4.644, 1.144, 6.651], [8.372, 1.394, 0.942]]}}, "structure_relaxed_by_dft": {"cubic_cell_side_angstrom": 10.773, "positions_angstrom": {"N": [[3.276, 4.295, 4.263], [9.085, 3.041, 2.279], [0.775, 3.668, 1.535], [3.186, 5.472, 8.897], [2.9, 9.098, 9.446], [1.119, 9.916, 4.518], [9.321, 9.428, 3.323], [5.371, 6.942, 8.125], [1.905, 1.84, 4.195], [4.777, 2.036, 4.664], [6.566, 2.387, 2.414], [8.223, 6.724, 4.204], [1.041, 3.719, 9.448], [2.167, 6.757, 0.443], [5.097, 4.048, 7.237], [5.466, 9.167, 0.353], [7.459, 3.982, 4.623], [3.821, 6.092, 6.188], [1.591, 4.459, 6.742]], "O": [[8.372, 7.423, 1.471], [7.926, 9.776, 9.122], [6.4, 8.491, 2.923], [0.577, 6.138, 8.463], [3.378, 10.174, 5.732], [9.464, 5.356, 6.256], [3.812, 8.34, 2.879], [10.254, 9.028, 0.712], [6.951, 0.56, 4.694], [7.796, 10.024, 1.373], [9.19, 4.866, 0.087], [0.614, 10.502, 9.935], [10.038, 2.298, 7.498], [0.606, 7.813, 2.89], [3.084, 1.649, 7.462], [6.577, 1.067, 10.758], [2.246, 1.734, 0.023], [7.714, 3.508, 7.667], [6.156, 1.61, 7.857], [7.875, 6.077, 8.812], [10.005, 2.062, 4.823], [5.267, 6.142, 3.729], [1.396, 6.167, 4.814], [5.335, 8.365, 5.188], [3.644, 2.069, 2.34], [1.988, 9.937, 1.39], [9.064, 2.282, 10.229], [5.228, 9.932, 7.538], [10.064, 8.385, 8.046], [7.686, 8.11, 7.09], [5.396, 0.046, 2.624], [1.992, 8.245, 6.699], [1.247, 10.738, 7.254], [8.688, 10.343, 6.615], [6.032, 3.739, 9.81], [7.421, 5.09, 2.123], [9.976, 5.535, 2.436], [10.17, 8.13, 5.394], [10.457, 0.698, 1.567], [3.188, 4.126, 0.427], [4.312, 0.791, 9.691], [6.878, 5.848, 6.263], [4.76, 6.342, 0.267]], "Si": [[6.976, 6.743, 7.651], [0.526, 10.347, 0.754], [6.203, 9.637, 1.75], [6.232, 3.251, 8.228], [10.745, 8.8, 3.991], [1.747, 9.773, 6.062], [3.327, 2.656, 3.821], [2.516, 5.185, 5.515], [7.608, 3.595, 2.964], [8.152, 5.443, 5.279], [5.98, 1.317, 3.612], [8.503, 6.287, 2.664], [3.337, 5.678, 10.593], [4.406, 5.536, 7.721], [9.009, 8.934, 1.785], [5.11, 7.73, 3.685], [8.714, 9.251, 7.817], [1.709, 3.263, 0.137], [1.671, 4.839, 8.401], [9.94, 4.221, 1.366]], "Y": [[7.781, 9.035, 4.935], [2.96, 10.522, 3.366], [8.37, 1.796, 6.298], [1.497, 5.99, 2.552], [4.734, 2.269, 0.474], [0.812, 8.083, 9.572], [1.014, 2.158, 6.402], [6.892, 5.697, 10.683], [9.526, 3.956, 8.814]], "Zr": [[5.3, 4.605, 5.115], [4.151, 8.262, 6.884], [0.19, 6.692, 6.47], [3.503, 8.436, 0.509], [2.407, 0.384, 9.127], [0.153, 1.999, 3.147], [5.983, 10.378, 9.482], [4.644, 0.978, 6.589], [8.326, 1.448, 0.913]]}}, "run_times": ["melt and quench on the learned potential PET-MAD-S 1.6 (with VASP's single points, to correct its pressure), 6 runs (100 to 103 atoms): 3,221 to 3,569 s each on 4 vCPUs (Intel Xeon).", "r²SCAN+rVV10 relaxation in VASP, 6 runs (100 to 103 atoms): 281 to 1,370 s each on 16 vCPUs (AMD EPYC, Intel Xeon).", "r²SCAN response to a field in VASP, 4 runs (100 to 103 atoms): 846 to 2,690 s each on 16 vCPUs (AMD EPYC, Intel Xeon).", "r²SCAN+rVV10 force constants in VASP, 4 runs (100 to 103 atoms): 518 to 1,537 s each on 16 vCPUs (AMD EPYC).", "r²SCAN+rVV10 elastic constants in VASP, 6 runs (100 to 103 atoms): 727 to 1,200 s each on 16 vCPUs (AMD EPYC, Intel Xeon).", "HSE06 levels in VASP, 4 runs (100 to 103 atoms): 209 to 339 s each on 16 vCPUs (AMD EPYC).", "r²SCAN optical spectrum in VASP, 4 runs (100 to 103 atoms): 539 to 1,161 s each on 16 vCPUs (AMD EPYC, Intel Xeon)."]}